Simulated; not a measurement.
{"formula": "Rb3ScCr2S6", "space_group": "C2/m", "property": "electric field gradients and quadrupole couplings", "method": {"name": "r²SCAN", "program": "dft", "known_error": "In our tests on 74 crystals, none a known magnet or with a U, 83 quadrupole couplings lay typically 10% from the measured ones, but small ones can be far off, and in four salts with nearly degenerate d orbitals Fe's Mössbauer splittings were mostly 1.6 to 3 times too large."}, "notes": ["The gradients are for atoms at rest. Vzz is the tensor's principal value of largest size. A coupling is the size of eQVzz/h, for the isotope's tabulated quadrupole moment Q (Stone, IAEA, INDC(NDS)-0833, 2021). A site's number counts its element's sites in the structure's order.", "The gradients are those of the magnetic state, whose order, uneven filling of the orbitals or slight distortion can give a site a gradient or an asymmetry that the structure's symmetry forbids. Where it makes a site's atoms differ, the largest is given. An NQR line leaves out the hyperfine field of that order, which would split it.", "The remaining notes are on the crystal's structure and ground state.", "r²SCAN can choose the wrong magnetic order, or give one to a crystal that really has none."], "caution": "The crystal's structure or ground state is in some doubt; see the notes after the results.", "values": {"sites": {"Rb1": {"Vzz_1e21_V_per_m2": -10.9, "asymmetry": 0.03, "isotope": "87Rb", "quadrupole_coupling_size_MHz": 35.1, "highest_NQR_line_MHz": 17.5}, "Rb2": {"Vzz_1e21_V_per_m2": -10.7, "asymmetry": 0.01, "isotope": "87Rb", "quadrupole_coupling_size_MHz": 34.5, "highest_NQR_line_MHz": 17.2}, "Sc": {"Vzz_1e21_V_per_m2": 1.47, "asymmetry": 0.1, "Vzz_axis": "at 61° to its shortest bond (to S)", "isotope": "45Sc", "quadrupole_coupling_size_MHz": 7.83, "highest_NQR_line_MHz": 1.68}, "Cr": {"Vzz_1e21_V_per_m2": 0.21, "asymmetry": 0.3, "isotope": "53Cr", "quadrupole_coupling_size_MHz": 0.767, "highest_NQR_line_MHz": 0.389}, "S1": {"Vzz_1e21_V_per_m2": -4.76, "asymmetry": 0.5, "isotope": "33S", "quadrupole_coupling_size_MHz": 7.99, "highest_NQR_line_MHz": 4.16}, "S2": {"Vzz_1e21_V_per_m2": -4.7, "asymmetry": 0.48, "isotope": "33S", "quadrupole_coupling_size_MHz": 7.89, "highest_NQR_line_MHz": 4.1}}}, "structure": {"cell": {"a": 6.452, "b": 11.174, "c": 7.798, "beta": 106.04}, "sites": [["Rb", "2a", 0, 0, 0], ["Rb", "4g", 0, 0.3369, 0], ["Sc", "2d", 0, 0.5, 0.5], ["Cr", "4h", 0, 0.1668, 0.5], ["S", "4i", 0.2105, 0, 0.6739], ["S", "8j", 0.2323, 0.3262, 0.6753]], "relaxed_in": "r²SCAN", "starting_structure": "a calculated one from the Alexandria database"}, "ground_state": {"method": "r²SCAN", "program": "dft", "energy_above_hull_meV_per_atom": 20, "magnetic_order": "ferromagnetic", "kind_of_order_is_decided_in_this_method": false}, "notes_on_the_results": {"notes": ["The remaining notes are on the crystal's structure and ground state.", "The magnetic order is undecided, since the lowest states are too close to rank with confidence.", "The gap depends on the order: in r²SCAN and on the same k-points, another state, with opposed spins and no net moment, has a gap that is 0.11 eV wider.", "Without a U, the gap in r²SCAN of a compound with moments on an open d shell can be several times too narrow."]}, "run_times": {"this_property": ["r²SCAN single point with electric field gradients (12 atoms, 192 k-points, spin-polarised): 39 s on 16 vCPUs (Intel Xeon)."]}}